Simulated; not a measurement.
{"formula": "Ag2CuPS4", "space_group": "I-4", "property": "point defect", "of": {"defect": "S vacancy"}, "method": {"name": "HSE06 supercell at one k-point, with the atoms held where r²SCAN left them after a search in PBEsol, and corrected for its size", "program": "VASP 6.6.1, with our DFT code for the band gap and the permittivities, and pydefect 0.10.1 for the correction", "known_error": "Seven anion vacancies' levels were 0.5 eV from measured ones on average."}, "notes": ["Charges from +2 to 0 were calculated, in a supercell of 48 atoms whose images lie 10.2 Å apart. There, at one mean-value k-point, away from Γ, VASP relaxed seven defect structures with PBEsol, and then, with r²SCAN, the best at each charge that the defect held. A relaxation stops, often at its first step in the second functional, once it is predicted to gain under 4 meV more in the first or 8 meV in the second, and that gain is counted. One that runs out of steps may have up to 50 meV left. The size correction (after Kumagai and Oba) uses a static permittivity taken as 9.2 to 10.2 by axis. In our DFT code's perturbation theory with r²SCAN a polar vibration is too near zero in frequency to fix the permittivity, and that vibration is taken as real and very soft.", "The remaining notes are on the crystal's structure and ground state.", "r²SCAN puts Cu's and Ag's filled d levels too high, so such a compound's gap is typically 0.6 to 1.1 eV too narrow, and can close."], "caution": "Some of these results are doubtful; see the notes after them.", "values": {"host_band_gap_eV": 2.34, "stable_charges": null, "transition_levels": [{"charges": "+2/0", "above_valence_band_eV": null, "below_conduction_band_eV": null}]}, "structure": {"cell": {"a": 5.645, "c": 10.004}, "sites": [["Ag", "2a", 0, 0, 0], ["Ag", "2c", 0, 0.5, 0.25], ["Cu", "2b", 0, 0, 0.5], ["P", "2d", 0, 0.5, 0.75], ["S", "8g", 0.1927, 0.27, 0.6307]], "relaxed_in": "r²SCAN", "starting_structure": "a calculated one from the Alexandria database"}, "ground_state": {"method": "r²SCAN", "program": "our DFT code", "energy_above_hull_meV_per_atom": 7, "magnetic_order": "none"}, "notes_on_the_results": {"notes": ["VASP then ran HSE06 on two of the defect's structures and on the perfect cell, with the atoms held. Those are the states that were stable in r²SCAN or might become so, and the hybrid hasn't tested any other charge. The valence-band top is the perfect cell's highest level, moved by r²SCAN's step from its k-point to the true top, and the gap of 2.3 eV is HSE06's by our DFT code.", "As the Fermi level rises through the gap, the defect's charge seems to go from +2 to 0. (+2/0) isn't settled: at a charge of +1, not every starting structure settled in the search for a distortion that traps its electron. Whatever that state's energy, the charges +2 and 0 cross 0.23 eV above the valence-band top and 2.11 eV below the conduction-band bottom. The charge of 0 may not be stable at all, since the state at a charge of +1 may lie lower. No negative state was found to be stable in the gap.", "Counting from the valence-band top, the study from r²SCAN's energies, in the same gap, has no level in the gap.", "At a charge of +2, its nearest P (at first 2.07 Å away) moves about 0.2 Å outwards, and its nearest Cu (at first 2.28 Å away) moves about 0.7 Å outwards. At a charge of 0, its nearest P (at first 2.07 Å away) moves about 0.2 Å inwards, and its nearest Cu (at first 2.28 Å away) moves about 0.65 Å outwards.", "At a charge of +2, HSE06 leaves a force of 0.8 eV/Å, net of any in the perfect cell, on an atom, so that state might gain up to some tenths of an eV by relaxing. At a charge of +2 a carrier has a wide orbital, which in so small a cell gains up to 0.14 eV too much by exchange with itself, so it may be bound that much less.", "No run was made at a negative charge, since the search stops where PBEsol shows no level of the defect's own for more electrons, so such a state isn't ruled out. Not every starting structure settled in the search for a distortion that traps an electron at a charge of +2, so a lower state at a charge of +1 may have been missed."]}, "run_times": {"this_property": ["Our DFT code, r²SCAN single point (8 atoms, 4×4×4 k-mesh): 7 s on 4 vCPUs (AMD EPYC).", "Our DFT code, HSE06 single point with band energies (8 atoms, 4×4×4 k-mesh, bands at 1 k-point): 34 s on 16 vCPUs (AMD EPYC).", "Our DFT code, r²SCAN single point with band energies (8 atoms, 5×5×5 k-mesh, bands at 4 k-points): 8 s on 4 vCPUs (AMD EPYC).", "Our DFT code, r²SCAN DFPT Γ-point phonons, permittivity and Born charges with their ground state (8 atoms, 5×5×5 k-mesh, further k-points of its own for the field's response): 31 s on 16 vCPUs (AMD EPYC).", "pydefect, finite-size charge corrections, 7 runs: 2 to 3 s each on 4 vCPUs (AMD EPYC), summing to 15 s.", "Its runs, timed or not, include those on the perfect crystal, and the semilocal search for the defect's structures."]}}